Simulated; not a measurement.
{"formula": "PdTeSe", "space_group": "P3m1", "property": "plasma frequency and Fermi velocity", "method": {"name": "r²SCAN+rVV10", "program": "The DFT code and BoltzTraP2 26.3.1", "known_error": "In our tests on 28 metals, its plasma frequencies missed the measured ones by 13% in the median and were mostly too high, most of all in the magnets Fe and FeSn, at 1.7 and 2.6 times the measured."}, "notes": ["BoltzTraP2 interpolated the bands from 885 irreducible k-points. The sums over the Fermi surface are at 300 K, without spin–orbit coupling. The plasma frequency is Drude's, unscreened. All electrons are taken to have one mean free path λ, which isn't calculated. Correlations that make electrons heavier are left out."], "values": {"plasma_frequency_eV": 5.01, "rms_fermi_velocity_1e5_m_per_s": 6.99, "resistivity_times_mean_free_path_1e-16_ohm_m2": 14.6, "lowest_plasma_frequency_eV": 4.62, "highest_plasma_frequency_eV": 5.19, "resistivity_times_mean_free_path_along_best_axis_1e-16_ohm_m2": 13.8, "resistivity_times_mean_free_path_along_worst_axis_1e-16_ohm_m2": 16.5}, "structure": {"cell": {"a": 3.908, "c": 4.984}, "sites": [["Pd", "1a", 0, 0, 0], ["Te", "1b", "1/3", "2/3", 0.2824], ["Se", "1c", "2/3", "1/3", 0.746]], "relaxed_in": "r²SCAN+rVV10", "starting_structure": "a calculated one from the Materials Project"}, "ground_state": {"method": "r²SCAN+rVV10", "program": "dft", "energy_above_hull_meV_per_atom": 0, "magnetic_order": "none"}, "notes_on_the_results": {"notes": ["The plasma frequency is 5.19 eV in the ab plane and 4.62 along c, with a root mean square of 5.01. On their own k-mesh, these sums have 0.43 states per eV and atom at the Fermi level.", "The resistivity times λ is 13.8 × 10⁻¹⁶ Ω m² in the ab plane and 16.5 along c, with a harmonic mean of 14.6."]}, "run_times": {"this_property": ["r²SCAN+rVV10 single point with band energies, 4 runs (3 atoms, 800 k-points): from 13 s (bands at 131 k-points) to 19 s (bands at 320 k-points) on 4 vCPUs (AMD EPYC), summing to 67 s.", "r²SCAN+rVV10 single point with band energies (3 atoms, 800 k-points, bands at 885 k-points): 8 s on 16 vCPUs (AMD EPYC).", "BoltzTraP2, band interpolation and Boltzmann transport, 3 runs (3 atoms, 5 bands): from 11 s (131 irreducible k-points) to 12 s (885 irreducible k-points) on 4 vCPUs (AMD EPYC), summing to 34 s.", "Together these used 8.9 vCPU-minutes."]}}